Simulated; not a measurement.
{"property": "how strain changes a hop's barrier", "host": "β-Si3N4", "formula": "Si3N4", "defect": "an interstitial O", "symbol": "O_i", "method": "Plane-wave PAW DFT, in a supercell of 168 sites with one k-point away from Γ, Gaussian smearing of 0.01 eV and no symmetry, at 0 K and without vibrations, dispersion or spin–orbit coupling. The starts are the lowest form and the highest saddle of the lowest path for long-range travel that a search with elastic bands had found in r²SCAN, without strain and with an older build. r²SCAN relaxed the atoms to 0.005 eV/Å without strain, and to 0.01 at each strain of the series. The saddle, to twice those forces, came from a minimum-mode search that tested its curvature and order once but not its ends, and was mostly followed by relaxations across that mode and our own Newton steps along it. HSE06 and PBEsol each moved the atoms again, without strain. Each method has its own lattice and elastic constants, and its cutoff's middle is 570 eV in r²SCAN, 510 eV in HSE06 and 510 eV in PBEsol. Each relaxed cell was searched for lower electronic states. A strained one starts from the unstrained structure and magnetic order, so another form may come lower under strain. Dipoles come from the stress less the perfect supercell's, averaged over the defect's own symmetry. Charged formation energies have Kumagai and Oba's correction, with r²SCAN's static permittivity and its slope in the strain. Their dipoles take the band edge's own slope, in place of the program's estimated offset. A barrier is a plain difference of energies.", "known_error": "This kind missed its check against measurements. The main methods missed five measured migration volumes, all small, by 93% of their mean size on average. Only one was in a host with a gap, germanium, where r²SCAN has the right sign but over twice the size. No saddle's anisotropy was checked. A migration volume can depend on the supercell's size, mostly in oxides and Ge. In r²SCAN a larger supercell changed 13 of 77 migration volumes by over 10% and 0.5 Å³, with a median of 19% among those. Ten of them were among the 32 in oxides, and two among the five in Ge.", "definitions": "Strain and stress are positive in tension. The conventional cell's a lies along x and its b in the plane of x and y, and tensors are listed as xx, yy, zz, yz, xz and xy. The elastic dipole is minus the formation energy's slope in the strain, with the atoms' chemical potentials fixed. The relaxation volume is that energy's slope in the pressure, where 1 Å³ is 6.24 meV/GPa. It's the crystal's change of volume at a fixed number of sites. An atom's listed neighbours are only its nearest, and may leave out bonds that are over about a tenth longer. A charged defect's values depend on where its electrons go, and have the Fermi level tied to the valence band's top unless they name the conduction band. Where a strain splits either edge, dipoles and slopes take its mean. The barrier is the saddle's energy over the lowest form's, which needn't lie beside it, and leaves out the defect's formation. The migration dipole is the saddle's less the mean over the lowest form's orientations, and a positive migration volume means that pressure raises the barrier. Under biaxial strain the crystal is a film on the named plane with a free face, and under uniaxial stress a bar along the named direction with free sides, both by linear elasticity. Slopes are for the printed orientation under each equivalent plane or direction. The series takes at each sign the one that lowers the energy most, as if the defect could turn, and does so for the form and the saddle separately, so it gives the easiest copy of this hop, which needn't be enough for long-range travel. The barrier's slopes hold only while a strain splits the lowest form's orientations by less than kT.", "notes": ["Another saddle on the path lay within 0.15 eV of this one, and could become the highest under strain.", "Another form lay within 0.15 eV of the lowest, and could fall below it under strain.", "This charge needn't be the stable one at a given Fermi level.", "Without strain, one such path runs only along one line, or any equivalent one, and the search found none as low that spreads further.", "At a biaxial strain of +1% in r²SCAN, the lowest form may have changed its form, as an atom moved 0.48 Å.", "At a biaxial strain of +2% in r²SCAN, the lowest form may have changed its form, as an atom moved 0.53 Å."], "host_crystal": {"space_group": "P6_3/m", "a_b_c_Å": {"r²SCAN": [7.605, 7.605, 2.906], "HSE06": [7.598, 7.598, 2.903], "PBEsol": [7.624, 7.624, 2.91]}, "volume_per_atom_Å3": {"r²SCAN": 10.4, "HSE06": 10.36, "PBEsol": 10.46}, "bulk_modulus_GPa": {"r²SCAN": 254, "HSE06": 257, "PBEsol": 241}, "elastic_constants_in_r²SCAN_GPa": {"C11": 436, "C12": 197, "C13": 113, "C33": 569, "C44": 109, "C66": 120}, "band_gap_eV": {"r²SCAN": 4.99, "HSE06": 5.78, "PBEsol": 4.18}, "gap_under_pressure_meV_per_GPa": {"r²SCAN": 14.4, "HSE06": 13.8, "PBEsol": 13.3}}, "lowest_form": {"charge": -2, "net_spin_μB": 0, "structure_in_r²SCAN": {"point_group_within_0.1_Å": "m", "in_words": "One O lies between the sites, with 1 Si at 1.62 Å and 1 Si at 1.89 Å. One Si lies between the sites, with 1 O at 1.62 Å and 3 N at 1.73 to 1.75 Å. A site of Si, which in the perfect crystal has 4 neighbours at a mean 1.73 Å, is empty, with 4 N at 1.79 to 1.82 Å from its middle. The host's other largest moves are Si by 0.45 Å and N by 0.34 Å.", "nearest_atoms_Å": ["Si -0.14 -0.06 0.00", "O 1.31 0.67 0.00", "N -1.32 1.20 0.00", "N -0.20 -1.02 1.46", "N -0.20 -1.02 -1.46", "N -2.83 -1.31 0.00", "Si 3.04 -0.09 0.00", "N 2.14 -1.60 0.00"]}, "Bader_charges_and_volumes_in_r²SCAN": "O -1.67 e and 13.8 Å³; Si +3.24 e and 3.0 Å³; the perfect host's N -2.41 e and 15.9 Å³; the perfect host's Si +3.22 e and 3.1 Å³", "elastic_dipole_eV": {"r²SCAN": [0.3, 15.2, 2.9, 0.0, 0.0, 4.0], "HSE06": [-0.3, 14.9, 3.2, 0.0, 0.0, 4.2], "PBEsol": [-1.3, 12.8, 2.7, 0.0, 0.0, 3.9]}, "relaxation_volume_Å3": {"r²SCAN": 4.0, "HSE06": 3.8, "PBEsol": 3.2}, "relaxation_volume_with_the_Fermi_level_at_the_conduction_band_Å3": {"r²SCAN": -0.7, "HSE06": -0.7, "PBEsol": -1.0}}, "saddle": {"charge": -2, "net_spin_μB": 0, "structure_in_r²SCAN": {"point_group_within_0.1_Å": "1", "in_words": "One O lies between the sites, with 1 Si at 1.63 Å. The host's other largest moves are Si by 0.72 Å and N by 0.39 Å.", "nearest_atoms_Å": ["O 0.00 0.00 0.00", "Si 1.13 1.06 0.51", "N 2.26 -0.28 0.68"]}, "Bader_charges_and_volumes_in_r²SCAN": "O -1.60 e and 14.9 Å³", "elastic_dipole_eV": {"r²SCAN": [0.3, 4.8, 3.5, -2.1, 0.7, -2.6], "HSE06": [0.4, 4.3, 3.3, -2.0, 0.7, -2.6], "PBEsol": [-0.5, 2.4, 3.3, -1.5, 0.5, -3.4]}, "relaxation_volume_Å3": {"r²SCAN": 1.8, "HSE06": 1.7, "PBEsol": 1.1}, "relaxation_volume_with_the_Fermi_level_at_the_conduction_band_Å3": {"r²SCAN": -2.8, "HSE06": -2.8, "PBEsol": -3.2}}, "hop": {"largest_moves_between_its_ends": "O by (1.2, -0.2, -0.7) Å and Si by (0.8, 0.3, -0.1) Å", "barrier_eV": {"r²SCAN": 0.56, "HSE06": 0.56, "PBEsol": 0.45}, "migration_dipole_eV": {"r²SCAN": [-7.5, -3.0, 0.6, -2.1, 0.7, -2.6], "HSE06": [-6.9, -3.1, 0.1, -2.0, 0.7, -2.6], "PBEsol": [-6.3, -3.4, 0.5, -1.5, 0.5, -3.4]}, "migration_volume_Å3": {"r²SCAN": -2.2, "HSE06": -2.1, "PBEsol": -2.1}, "slopes_of_the_barrier": {"meV_per_%_of_biaxial_strain": {"(0 0 1)": {"r²SCAN": 107, "HSE06": 100, "PBEsol": 99}}, "meV_per_%_of_strain_under_uniaxial_stress": {"[1 0 0]": {"r²SCAN": 63, "HSE06": 56, "PBEsol": 49}, "[1 1 0]": {"r²SCAN": 47, "HSE06": 47, "PBEsol": 60}, "[0 1 0]": {"r²SCAN": -17, "HSE06": -16, "PBEsol": -24}}}, "classical_rates_with_an_assumed_prefactor_of_1e13_per_s": {"at_400_°C": {"log10_of_hops_per_s": {"r²SCAN": 8.8, "HSE06": 8.8, "PBEsol": 9.6}, "factor_at_1_GPa_of_pressure": {"r²SCAN": 1.3, "HSE06": 1.3, "PBEsol": 1.3}, "range_of_the_methods_in_decades": 0.8}, "at_1000_°C": {"log10_of_hops_per_s": {"r²SCAN": 10.8, "HSE06": 10.8, "PBEsol": 11.2}, "factor_at_1_GPa_of_pressure": {"r²SCAN": 1.1, "HSE06": 1.1, "PBEsol": 1.1}, "range_of_the_methods_in_decades": 0.4}}}, "agreement_of_the_methods": "Each of the defect's volumes and slopes has 3 methods. Of the 9 that aren't close to zero, they agree on every sign, and their range is a median 22% of the largest size.", "series_in_r²SCAN": {"hydrostatic_pressure": {"volume_change_%": [-1.5, 0.0, 1.5], "pressure_GPa": [3.93, 0.0, -3.69], "lowest_form": {"mean_distance_from_O_to_its_1_nearest_Si_Å": [1.618, 1.62, 1.626]}, "saddle": {"mean_distance_from_O_to_its_1_nearest_Si_Å": [1.63, 1.628, 1.627]}, "barrier_eV": [0.506, 0.559, 0.61]}, "biaxial_strain_on_(0 0 1)": {"strain_%": [-2.0, -1.0, 0.0, 1.0, 2.0], "stress_GPa": [-12.22, -6.0, 0.0, 5.76, 11.26], "volume_change_per_unit_strain": 1.6, "lowest_form": {"mean_distance_from_O_to_its_1_nearest_Si_Å": [1.624, 1.62, 1.62, 1.661, 1.658]}, "saddle": {"mean_distance_from_O_to_its_1_nearest_Si_Å": [1.638, 1.633, 1.628, 1.627, 1.63]}, "barrier_eV": [0.323, 0.443, 0.559, 0.727, 0.957]}, "uniaxial_stress_along_[1 0 0]_unless_another_is_named": {"strain_%": [-1.0, 0.0, 1.0], "stress_GPa": [-3.38, 0.0, 3.43], "volume_change_per_unit_strain": 0.46, "lowest_form": {"direction": ["[1 0 0]", null, "[1 1 0]"], "mean_distance_from_O_to_its_1_nearest_Si_Å": [1.623, 1.62, 1.623]}, "saddle": {"direction": ["[1 0 0]", null, "[0 1 0]"], "mean_distance_from_O_to_its_1_nearest_Si_Å": [1.626, 1.628, 1.628]}, "barrier_eV": [0.604, 0.559, 0.644]}}, "run_times": ["r²SCAN relaxation and search for lower states of the perfect supercell, in the DFT code (168 atoms): 95 s on 8 vCPUs (AMD EPYC).", "r²SCAN relaxation and search for lower states, in the DFT code (169 atoms): 106 s on 8 vCPUs (AMD EPYC).", "r²SCAN relaxations and searches for lower states under strain of the perfect supercell, in the DFT code, 5 runs (168 atoms): 158 to 314 s each on 8 vCPUs (AMD EPYC).", "r²SCAN relaxations and searches for lower states under strain, in the DFT code (169 atoms): 791 s on 8 vCPUs (AMD EPYC).", "r²SCAN saddle search and search for lower states, in the DFT code (169 atoms): 358 s on 8 vCPUs (AMD EPYC).", "r²SCAN saddle searches and searches for lower states under strain, in the DFT code (169 atoms): 1,142 s on 8 vCPUs (AMD EPYC).", "HSE06 relaxation and search for lower states of the perfect supercell, in the DFT code (168 atoms): 25 s on one H200.", "HSE06 relaxation and search for lower states, in the DFT code (169 atoms): 23 s on one H200.", "HSE06 saddle search and search for lower states, in the DFT code (169 atoms): 38 s on one H200.", "PBEsol relaxation and search for lower states of the perfect supercell, in the DFT code (168 atoms): 61 s on 8 vCPUs (AMD EPYC).", "PBEsol relaxation and search for lower states, in the DFT code (169 atoms): 53 s on 8 vCPUs (AMD EPYC).", "PBEsol saddle search and search for lower states, in the DFT code (169 atoms): 102 s on 8 vCPUs (AMD EPYC)."]}